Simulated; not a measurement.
{"formula": "CsRb2CrO4", "space_group": "I-42m", "property": "magnetic ground state among collinear orders", "method": {"name": "r²SCAN+U (U = 1 eV on Cr)", "program": "dft", "known_error": "On oxides and halides with a U in our tests, it told rightly whether a magnet has a net moment or is an antiferromagnet in 158 of 184, missed measured ordered moments by 0.3 μB on average, and gave an order to 10 of 11 that really have none. Its competing phases and elements may have used any of our builds. Put on one zero, their energies agreed within 0.13 meV per atom in nine of ten, but about one magnetic run in fifty ended in another state."}, "notes": ["The moments are spins alone, and a site's is that within a sphere whose radius is about 0.4 of its atom's shortest bond."], "caution": "Some of these results are doubtful; see the notes after them.", "structure": {"cell": {"a": 6.694, "c": 7.659}, "sites": [["Cs", "2a", 0, 0, 0], ["Rb", "4d", 0, 0.5, 0.25], ["Cr", "2b", 0, 0, 0.5], ["O", "8i", 0.1515, 0.1515, 0.3792]], "relaxed_in": "r²SCAN+U (U = 1 eV on Cr)", "starting_structure": "a calculated one from the Alexandria database"}, "values": {"magnetic_order": "ferromagnetic", "kind_of_order_is_decided_in_this_method": false, "net_moment_μB_per_formula_unit": 1.0, "magnetisation_T": 0.068, "site_moments_μB": {"Cr": 0.78}, "list_of_orders": [{"order": "parallel spins", "energy_meV_per_magnetic_atom": 0}, {"order": "spins opposed in all of the Cr–Cr pairs at 6.09 Å and none at 6.69 Å", "energy_meV_per_magnetic_atom": 0.1}, {"order": "spins opposed in half of the Cr–Cr pairs at 6.09 Å and half at 6.69 Å", "energy_meV_per_magnetic_atom": 0.1}, {"order": "spins opposed in half of the Cr–Cr pairs at 6.09 Å and all at 6.69 Å", "energy_meV_per_magnetic_atom": 0.4}]}, "ground_state": {"method": "r²SCAN+U", "program": "dft", "energy_above_hull_meV_per_atom": 46}, "notes_on_the_results": {"notes": ["By their coarse meshes of k-points, the list's energies can be several meV off.", "The lowest orders that were compared lie within 1 meV per magnetic atom of each other, so in this method the crystal would order only below about 10 K, if at all, unless other pairs of spins couple more strongly.", "The magnetic order is undecided, since the lowest states are too close to rank with confidence. One of them has opposed spins and no net moment, and the values are for another.", "This is the lowest state found from five collinear starts. The list's distances and energies, per Cr, are from rougher runs with fewer k-points, on the structure relaxed from parallel spins. With the full k-points, and relaxed only where that promised a gain, the best other state lies 0.1 meV per Cr higher. The gap depends on the order: in r²SCAN+U and on the same k-points, another state, with opposed spins and no net moment, has a gap that is 0.09 eV wider. In the rougher runs, an opposed order at +0.1 meV per Cr has a gap in r²SCAN+U that is 0.16 eV wider than parallel spins'. The list leaves out the state without moments, which lies at +648.", "The electrons with a U may settle in several states, and this is the lowest that a search found in this cell.", "In our tests on oxides of tetravalent or pentavalent Cr, so narrow a gap in r²SCAN with a U was typically a quarter of HSE06's. So it may be several times too narrow, though the only one that we could set against measurement was too wide."]}}